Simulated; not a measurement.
{"step": "H2O2* → OOH* + H*", "covered_by": "Cl*, 10 in the cell, or 8.9 a nm²", "face": "Mo(110)", "about": "Part of a network of reactions for the thermal atomic layer deposition of Mo on itself. The slab was cut from the crystal at rev-vdW-DF2's lattice (a = 3.149 Å), and is 6.7 Å thick, with its lowest 50% of atoms held. In rev-vdW-DF2's tests of this slab with Cl, CO and an adatom, a finer k-mesh than the energies' moved an energy of adsorption by up to 0.03 eV (1.5%), a wider cell (where the site was the same) by 0.02 eV (0.8%), and more held layers by 0.02 eV (0.9%), where the percentages are of those energies' mean size. ", "method": "Plane-wave PAW DFT in our DFT code. rev-vdW-DF2 made the structures and vibrations, from starts that learned potentials proposed, and r²SCAN+rVV10, optB88-vdW and RPBE are single points on those structures. optB88-vdW is close kin to rev-vdW-DF2, so their agreement shows little. RPBE has no dispersion, so it binds large fragments too weakly, to the slab and to each other. A star marks what is adsorbed. Energies are electronic, with no zero-point energy unless they say so. PET-MAD ran with D3 dispersion. The slab is Mo64, with its lowest 32 atoms held, in a cell of 1.12 nm² by 22.5 Å, with a dipole correction. Its k-mesh is 2×2 shifted for structures and 3×3 for energies, which are extrapolated from a Gaussian smearing of 0.2 eV. Each energy had a search for lower electronic states. rev-vdW-DF2's also tested for a magnet, and the other methods have spin only where it found one. In a bond or a structure the slab's atoms are marked (s) and the layer's (l), and z is from the slab's highest atom under the layer alone. Atoms count as bonded within 1.22 times the sum of their covalent radii plus 0.1 Å, and hollows of different stacking aren't told apart. Wavenumbers are with the slab held still, so by the reduced mass the stretch of a bond to one of its atoms is too low, by up to about half where that atom is much the lighter. The layer is held still too, so the stretch of a heavy atom's bond to one of its light atoms can be several times too low. The layer's copies are spectators, and whatever the equation names is added to them. Every structure has that same count, which stay whole on the slab but are arranged anew, and its energy is taken against the layer alone, as its own search arranged it, which needn't be the lowest way. What is added can squeeze the spectators into the rest of a small cell, which can cost more than on a wide face at this coverage. Only a metal atom that is added, bare or in a complex, may bond to spectators, and not if one of its ligands is their like. Any other bond to one counts as another species, and so as another step. Whether such a layer would form, or last at a process's temperature, isn't tested here. Each reactant and product is at its lowest found, in a cell of its own with the whole layer.", "the_layer_alone_in_rev-vdW-DF2": {"copies_by_their_bonds": {"Cl to 3 Mo": 10}}, "search": "The learned potential PET-MAD began 18 scans and 40 guesses with the bonds half made, tried tops in 112 further arrangements of the spectators, and refined the lowest. DFT tried 3 of its lowest paths, and a lower one may exist. Moves between sites, of the spectators too, are taken to be faster than the step.", "known_errors": ["Against 15 barriers of small molecules on Ru, Rh, Ir and NiAl, derived from measurements (three are those of functionals that match molecular beams, one of them RPBE), the mean absolute error was 0.41 eV (46% of the mean size) in rev-vdW-DF2, 0.50 (55%) in r²SCAN+rVV10, 0.35 (39%) in optB88-vdW and 0.16 (18%) in RPBE. On average rev-vdW-DF2 put the 7 from the gas 0.56 eV (77%) too low, the 5 splittings on the surface 0.29 eV (31%) too low and the 3 recombinations 0.28 eV (22%) too high. In rev-vdW-DF2, 29 differences between them of over 0.2 eV (0.87 on average) were 58% off, and 86% had the right sign. So rev-vdW-DF2 missed our pass mark (0.2 eV and 25%, with differences under 50% off and 85% right in sign). RPBE met it. Trends between faces are barely tested. No measured case had a halogen, a precursor or a large ligand, or was on Mo or a silicide.", "That check is of clean faces. Among spectators only two values were checked, water's binding among O on Ru and CO's barrier to burning among O on Rh (with 0.44 of a layer, against the measured 0.5), and the mean absolute error was 0.18 eV (20% of the mean size) in rev-vdW-DF2, 0.33 (37%) in r²SCAN+rVV10, 0.18 (21%) in optB88-vdW and 0.27 (30%) in RPBE. These are too few for a pass.", "A lower arrangement may exist. A fragment that is no step's reactant has seldom had such a start.", "Of 161 random states and tops on covered faces, a search twice as long from another seed found one lower by over 0.1 eV for 29 (18%), by 1.12 eV at most, and only a higher one for 25. It found one for 1 of the 2 that had none.", "In 14 random cases with no spin in the narrower cells, VASP's r²SCAN+rVV10 gave the saddles' heights over their two ends within 0.008 eV of this program's on average (1.0% of their mean size), and 0.04 eV at worst."], "outcome": "On the lowest proposed path DFT couldn't converge this step's saddle, so the barrier is only an estimate, which may be too high or too low. The top is no stationary point: DFT relaxed it with its reacting coordinates held where PET-MAD's path was highest, and with springs on any other bond within the adsorbate that was about to part. ", "in_rev-vdW-DF2": {"apart": {"H2O2*": "it lies clear of the slab", "H*": "H to 3 Mo"}, "at_the_top": {"bonds_to_the_slab_Å": {"O3–Mo(s)": [2.11], "H4–Mo(s)": [1.92, 2.07]}, "own_bonds_Å": {"O1–H2": 0.99, "O1–O3": 1.5}, "bader_charge_e": -0.61, "bader_charges_e": {"O1": -0.56, "H2": 0.51, "O3": -0.53, "H4": -0.03}, "work_function_eV": {"the_layer_alone": 4.63, "with_it": 4.94}, "wavenumbers_cm-1": "1081i 67 100 160 217 218 382 561 618 1254 1368 3396", "to_the_nearest_spectators_Å": ["H4–Cl(l) 2.60", "H4–Cl(l) 2.71", "H2–Cl(l) 2.90"], "structure_Å": "O1 0.00 0.00 2.82; H2 0.55 0.53 2.19; O3 -0.81 -0.83 1.87; H4 -1.57 -0.10 0.97; Mo(s) -0.25 -0.92 -0.17; Mo(s) -2.94 -1.00 -0.29; Cl(l) -4.06 -0.19 1.74; Cl(l) -2.25 2.42 1.70; Cl(l) 1.80 3.10 1.75"}}, "notes": ["OOH* has no energy on this layer, as no state was found in which both stay whole, with no bond between them that would count as another species.", "The clean face's top is no saddle.", "In RPBE the reactant lies above the free molecule at this structure, so barriers and rates from that state mean little there."], "doubts": ["Some of these results are doubtful; see the notes after them."], "notes_on_the_results": {"doubts": ["In rev-vdW-DF2 1 of 5 starts of H2O2* didn't stay as they were. The lowest of those became H2O* + O*, 3.04 eV below the given state, which may be short-lived."]}, "run_times": ["a search for a fragment's layers with the learned potential PET-MAD (80 atoms): 1,005 s on 16 vCPUs (AMD EPYC).", "anneals by molecular dynamics, and relaxations with a learned potential, and not DFT (74 atoms): 76 s on one shared H100.", "relaxations with a learned potential, and not DFT (74 atoms): 2 s on one shared H100.", "rev-vdW-DF2 relaxation of a slab in our DFT code, 4 runs (74 atoms): 46 to 83 s each on 16 vCPUs (AMD EPYC).", "rev-vdW-DF2 single point on a slab in our DFT code, with a search for lower electronic states, 3 runs (74 to 78 atoms): 24 to 404 s each on 16 vCPUs (AMD EPYC, Intel Xeon).", "a search for a fragment's poses with the learned potential PET-MAD (68 atoms): 184 s on 16 vCPUs (AMD EPYC).", "a search for a step's saddles with the learned potential PET-MAD, 2 runs (68 to 78 atoms): 1,837 to 3,036 s each on 16 vCPUs (AMD EPYC, Intel Xeon).", "a search for a fragment's poses among spectators with the learned potential PET-MAD (78 atoms): 428 s on 16 vCPUs (Intel Xeon).", "rev-vdW-DF2 search for a saddle and its ends in our DFT code, with the learned potential PET-MAD choosing the steps (78 atoms): 5,203 s on 16 vCPUs (Intel Xeon).", "r²SCAN+rVV10 single point on a slab in our DFT code, with a search for lower electronic states, 2 runs (74 to 78 atoms): 142 to 178 s each on 16 vCPUs (AMD EPYC).", "optB88-vdW single point on a slab in our DFT code, with a search for lower electronic states, 2 runs (74 to 78 atoms): 40 to 172 s each on 16 vCPUs (AMD EPYC, Intel Xeon).", "RPBE single point on a slab in our DFT code, with a search for lower electronic states, 2 runs (74 to 78 atoms): 28 to 69 s each on 16 vCPUs (AMD EPYC, Intel Xeon).", "rev-vdW-DF2 force constants of an adsorbate by finite differences in our DFT code (78 atoms): 344 s on 16 vCPUs (AMD EPYC)."]}